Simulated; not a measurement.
{"formula": "Mg6PdPt", "space_group": "R-3m", "property": "optical response and colour of a metal", "method": {"name": "r²SCAN", "program": "dft", "known_error": "In our tests on 21 metals, its reflectance near 633 nm missed the measured one by 4 percentage points in the median, but by 19 to 28 in copper, TiN and AuAl₂, and in an earlier test by 38 in VN."}, "notes": ["The spectrum is that of independent particles, without local fields or spin–orbit coupling. The free electrons' damping isn't calculated, but taken as 0.1 eV. The transitions between bands are smeared by 0.1 eV, and their lifetimes, which would smooth peaks and dips, are left out.", "A reflectance is a flat surface's at normal incidence, and the colour is that of its mirror reflection in daylight. They and ε are means over polarisations. The film is free-standing and has that mean ε, and the sunlight is AM1.5G. The sphere is far smaller than the wavelength, and a value for a range is a mean over photon energy. The dip is the lowest clear local minimum from 390 to 750 nm, and its place is only rough.", "The lowest plasmon is taken as the first energy at which ε₁ rises through zero with an ε₂ under 2, or under 5 if that zero is sharp. The strongest peak of energy loss can lie far higher. Over 8 eV ε₁ often grazes zero, so the plasmon can be many eV wide, and another zero could have counted. Its energy hasn't been tested against measurement."], "structure": {"cell": {"a": 4.639, "c": 22.734}, "sites": [["Mg", "6c", 0, 0, 0.1256], ["Mg", "6c", 0, 0, 0.2493], ["Mg", "6c", 0, 0, 0.3755], ["Pd", "3a", 0, 0, 0], ["Pt", "3b", 0, 0, 0.5]], "relaxed_in": "r²SCAN", "starting_structure": "a calculated one from the Alexandria database"}, "values": {"unscreened_plasma_energy_of_free_electrons_eV": 7.04, "least_unscreened_plasma_energy_over_polarisations_eV": 6.84, "polarisation_of_plasmon_and_onset": "none, as they are those of the mean ε", "lowest_plasmon_eV": 12.35, "interband_onset_eV": null, "reflectance_percent": {"450 nm": 67, "550 nm": 50, "633 nm": 45, "650 nm": 50}, "permittivity_at_633_nm": {"ε1": -2.1, "ε2": 8.0}, "dip_in_reflectance": {"wavelength_nm": 610, "reflectance_percent": 43}, "interband_ε2": {"0.5 eV": 53, "0.75 eV": 33, "1 eV": 13, "1.25 eV": 6.1, "1.5 eV": 4.1, "2 eV": 8.3, "3 eV": 8.2, "5 eV": 2.9}, "plasmonic_quality_−ε1/ε2_at_633_nm": 0.27, "colour_CIELAB": {"L*": 76, "a*": -2, "b*": -15, "C*": 15}, "sunlight_absorbed_by_an_opaque_piece_percent": 27, "daylight_through_a_10_nm_film_percent": 30, "width_of_hyperbolic_range_eV": 0.0, "absorption_of_a_small_sphere_in_water_um2_per_um3": {"400 to 700 nm": 21, "700 to 1350 nm": 4.0}, "mean_interband_ε2_from_800_to_2500_nm": 19}, "ground_state": {"method": "r²SCAN", "program": "dft", "energy_above_hull_meV_per_atom": 72, "magnetic_order": "none"}, "notes_on_the_results": {"notes": ["The free electrons' plasma energy is 7.04 eV (7.1 across c and 6.8 along c). The mean ε₁ first rises through zero at 2.06 eV, but with an ε₂ of 10 that is too damped to count as a plasmon. The lowest zero that is sharp, or has little loss, is the plasmon at 12.35 eV.", "Up to 8 eV, the mean ε₂ of the transitions between bands has local peaks of 20 at 2.4 eV and 3.8 at 6.3 eV. It is already over 1 at 0.3 eV, the lowest energy that is looked at, so no onset is given. A clear window, in which it stays under 1 just above the plasmon, is looked for only where the plasmon lies under 5 eV.", "Between 0.5 and 5 eV, a small sphere of it in water absorbs with its most prominent peak at 4.93 eV, where its cross-section for each volume is 164 μm² per μm³ and ε is −2.8 + 3.0i. The sphere's plasmon needs ε₁ near −3.5 and a small ε₂."]}, "run_times": {"this_property": ["r²SCAN single point with independent-particle optics (8 atoms, 500 k-points, 102 bands, k·p interpolation between the k-points): 71 s on 4 vCPUs (Intel Xeon)."]}}